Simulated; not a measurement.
{"formula": "SnS", "space_group": "P6_3mc", "property": "electric field gradients and quadrupole couplings", "method": {"name": "r²SCAN+rVV10", "program": "dft", "known_error": "In our tests on 74 crystals, 83 quadrupole couplings of various elements lay typically 10% from the measured ones, and within 25% four times in five, though small ones can be far off."}, "notes": ["The gradients are for atoms at rest. Vzz is the tensor's principal value of largest size. A coupling is the size of eQVzz/h, for the isotope's tabulated quadrupole moment Q (Stone, IAEA, INDC(NDS)-0833, 2021).", "Spin–orbit coupling is left out, which can move the gradients at and beside Sn. In our tests it moved some heavy elements' by next to nothing, and Bi's in Bi₂Se₃ by over half."], "caution": "Some of these results are doubtful; see the notes after them.", "values": {"sites": {"Sn": {"Vzz_1e21_V_per_m2": -11.8, "asymmetry": 0.0}, "S": {"Vzz_1e21_V_per_m2": -1.9, "asymmetry": 0.0, "Vzz_axis": "along c", "isotope": "33S", "quadrupole_coupling_size_MHz": 3.19, "highest_NQR_line_MHz": 1.59}}}, "structure": {"cell": {"a": 3.797, "c": 8.699}, "sites": [["Sn", "2a", 0, 0, 0], ["S", "2b", "1/3", "2/3", 0.1675]], "relaxed_in": "r²SCAN+rVV10", "starting_structure": "a calculated one from the Alexandria database"}, "ground_state": {"method": "r²SCAN+rVV10", "program": "dft", "energy_above_hull_meV_per_atom": 108, "magnetic_order": "none"}, "notes_on_the_results": {"notes": ["By Löwdin's projections, S's p orbital along the axis of Vzz holds 1.57 electrons, and the two across it 1.49 each on average. These counts move charge from anions to cations, so they compare only between sites with like neighbours, and to about 0.03 electron. In our tests an imbalance of under 0.2 electron followed the gradient poorly.", "At Sn, a coarser mesh of k-points may change the gradient by up to a quarter, or by 0.04 × 10²¹ V/m² where it is small.", "The remaining notes are on the crystal's structure and ground state.", "The crystal lies 108 meV per atom above another structure of this formula, a measured one (COD 8104281) in space group Pnma.", "The ground state's bands, in r²SCAN+rVV10, touch or overlap only slightly, and that functional can close a real gap."]}, "run_times": {"this_property": ["r²SCAN+rVV10 single point with electric field gradients, 2 runs (4 atoms): 13 s (10,933 k-points) and 13 s (4,840 k-points) on 16 vCPUs.", "r²SCAN+rVV10 single point (4 atoms, 2,400 k-points): 16 s on 4 vCPUs (AMD EPYC).", "Together these used 8.0 vCPU-minutes."]}}